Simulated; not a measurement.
{"formula": "Ca2Cu3O5", "space_group": "Cmmm", "property": "electric field gradients and quadrupole couplings", "method": {"name": "r²SCAN", "program": "dft", "known_error": "In our tests on 74 crystals, none a known magnet or with a U, 83 quadrupole couplings lay typically 10% from the measured ones, but small ones can be far off, and in four salts with nearly degenerate d orbitals Fe's Mössbauer splittings were mostly 1.6 to 3 times too large."}, "notes": ["The gradients are for atoms at rest. Vzz is the tensor's principal value of largest size. A coupling is the size of eQVzz/h, for the isotope's tabulated quadrupole moment Q (Stone, IAEA, INDC(NDS)-0833, 2021). A site's number counts its element's sites in the structure's order.", "The gradients are those of the magnetic state, whose order, uneven filling of the orbitals or slight distortion can give a site a gradient or an asymmetry that the structure's symmetry forbids. Where it makes a site's atoms differ, the largest is given. An NQR line leaves out the hyperfine field of that order, which would split it.", "The remaining notes are on the crystal's structure and ground state.", "r²SCAN can choose the wrong magnetic order, or give one to a crystal that really has none."], "caution": "Some of these results are doubtful; see the notes after them.", "structure": {"cell": {"a": 3.857, "b": 19.075, "c": 3.193}, "sites": [["Ca", "4i", 0, 0.1005, 0], ["Cu", "2c", 0.5, 0, 0.5], ["Cu", "4j", 0, 0.3004, 0.5], ["O", "2d", 0, 0, 0.5], ["O", "4j", 0, 0.2, 0.5], ["O", "4j", 0, 0.3999, 0.5]], "relaxed_in": "r²SCAN", "starting_structure": "a calculated one, made by putting other elements into a structure from the Materials Project or the Crystallography Open Database and relaxing it with the learned potential PET-OMat"}, "values": {"sites": {"Ca": {"Vzz_1e21_V_per_m2": -1.0, "asymmetry": 0.32, "isotope": "43Ca", "quadrupole_coupling_size_MHz": 0.99, "highest_NQR_line_MHz": 0.21}, "Cu1": {"Vzz_1e21_V_per_m2": 0.56, "asymmetry": 0.45, "Vzz_axis": "along a (towards a neighbouring O)", "isotope": "63Cu", "quadrupole_coupling_size_MHz": 2.95, "highest_NQR_line_MHz": 1.53}, "Cu2": {"Vzz_1e21_V_per_m2": -2.27, "asymmetry": 0.71, "Vzz_axis": "along c", "isotope": "63Cu", "quadrupole_coupling_size_MHz": 12.1, "highest_NQR_line_MHz": 6.52}, "O1": {"Vzz_1e21_V_per_m2": 11.4, "asymmetry": 0.39, "isotope": "17O", "quadrupole_coupling_size_MHz": 7.06, "highest_NQR_line_MHz": 2.06}, "O2": {"Vzz_1e21_V_per_m2": -8.07, "asymmetry": 0.98, "isotope": "17O", "quadrupole_coupling_size_MHz": 5.0, "highest_NQR_line_MHz": 1.33}, "O3": {"Vzz_1e21_V_per_m2": 11.0, "asymmetry": 0.37, "isotope": "17O", "quadrupole_coupling_size_MHz": 6.84, "highest_NQR_line_MHz": 2.0}}}, "ground_state": {"method": "r²SCAN", "program": "dft", "energy_above_hull_meV_per_atom": 28, "magnetic_order": "antiferromagnetic"}, "notes_on_the_results": {"notes": ["By Löwdin's projections, Cu1's d orbitals hold 9.34 electrons, and dxy + dx²−y² − (dxz + dyz)/2 − dz² is +0.22, with z along the axis of Vzz; Cu2's d orbitals hold 9.33 electrons, and dxy + dx²−y² − (dxz + dyz)/2 − dz² is −0.49, with z along the axis of Vzz. These counts move charge from anions to cations, so they compare only between sites with like neighbours, and to about 0.03 electron. A positive imbalance makes Vzz more positive, but uneven p orbitals, which aren't counted, often outweigh it.", "Where the asymmetry is near 1, Vzz's sign and axis say little.", "The remaining notes are on the crystal's structure and ground state.", "Learned potentials relaxed some other structures of this formula and put them higher, and DFT didn't calculate them, so one may still be lower.", "Without a U, the gap in r²SCAN of a compound with moments on an open d shell can be several times too narrow."]}, "run_times": {"this_property": ["r²SCAN single point with electric field gradients (20 atoms, 192 k-points, spin-polarised): 42 s on 16 vCPUs (Intel Xeon).", "r²SCAN single point (20 atoms, 192 k-points, spin-polarised): 28 s on 16 vCPUs (AMD EPYC).", "Together these used 19 vCPU-minutes."]}}